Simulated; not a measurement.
{"formula": "LiCuPuSe3", "space_group": "Cmcm", "property": "Bader charges", "method": {"name": "r²SCAN, with Bader's analysis of the density", "program": "our DFT code", "known_error": "In our tests on over 100 crystals, our DFT code's and VASP's mean charges of an element differed by 0.01 e in the median, and by about 0.3 e at most, in perchlorates, where our DFT code's match a calculation with all the electrons."}, "notes": ["A Bader charge is not an oxidation state: in a salt it's usually smaller, and in an alloy it also counts how the atoms share the space.", "Our own script averages the atoms' charges, and gives any maximum of the density on a bond between two like atoms of a non-metal or metalloid to those atoms.", "The values leave out spin–orbit coupling.", "The remaining notes are on the crystal's structure and ground state.", "A partly filled 5f shell has several states in r²SCAN, and a calculation can end in one that is up to 0.1 eV per atom above the lowest, with another gap and another ranking of the magnetic orders.", "r²SCAN puts the filled 5f levels of plutonium too high and the empty ones too low, so the real gap may be much wider than r²SCAN's.", "r²SCAN can choose the wrong magnetic order, or give one to a crystal that really has none."], "caution": "The crystal's structure or ground state is in some doubt; see the notes after the results.", "structure": {"cell": {"a": 4.007, "b": 12.897, "c": 10.666}, "sites": [["Li", "4c", 0, 0.2243, 0.25], ["Cu", "4c", 0, 0.5221, 0.25], ["Pu", "4a", 0, 0, 0], ["Se", "4c", 0, 0.912, 0.25], ["Se", "8f", 0, 0.3597, 0.5765]], "relaxed_in": "r²SCAN", "starting_structure": "a calculated one from the Open Quantum Materials Database"}, "values": {"mean_charges_e": {"Li": 0.92, "Cu": 0.31, "Pu": 1.77, "Se": -1.0}, "mean_basin_volumes_Å3": {"Li": 4.7, "Cu": 14.0, "Pu": 19.7, "Se": 33.1}}, "ground_state": {"method": "r²SCAN", "program": "our DFT code", "energy_above_hull_meV_per_atom": 22, "magnetic_order": "antiferromagnetic"}, "notes_on_the_results": {"notes": ["The remaining notes are on the crystal's structure and ground state.", "The ground state's moments on plutonium are the spins alone, without the orbital moments that spin–orbit coupling brings. The real moments on plutonium, and their order, may be quite different, or they may vanish.", "The ground state's band edges weren't searched for again with spin–orbit coupling, so its gap with that may be too wide."]}, "run_times": {"this_property": ["Our DFT code, r²SCAN single point with Bader charges (24 atoms, 90 k-points, spin-polarised): 83 s on 16 vCPUs (Intel Xeon)."]}}